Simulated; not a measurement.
{"formula": "MoPd4Pt", "space_group": "P2/m", "property": "relaxed structure and formation energy", "method": {"name": "r²SCAN", "program": "dft", "known_error": "On alloys and other crystals with few anions or none in our tests, it missed measured formation enthalpies by 0.05 eV per atom and volumes by 1.5% on average. Its competing phases and elements may have used any of our builds. Put on one zero, their energies agreed within 0.13 meV per atom in nine of ten, but about one magnetic run in fifty ended in another state."}, "notes": ["A learned potential took the relaxation's first steps, and DFT finished it. No distortion of lower symmetry was looked for, except any that an order of spins or orbitals brings, so the crystal may be unstable against one.", "The values with spin–orbit coupling rest on a further run, with no atom moved. All the others leave it out.", "The hull is built from a list of measured and predicted phases of these elements, in the same method. Most of those were relaxed by a learned potential and then loosely by DFT, which in a few left the potential's cell as it was.", "In our tests the cohesive energies of 22 transition metals missed by 0.4 eV per atom on average, and a compound carries its elements' errors in proportion.", "The states at the Fermi level are averaged over about 0.1 eV.", "A label such as Pd1 counts that element's sites, in the structure's order.", "The formation energy is relative to bcc Mo, fcc Pd (ferromagnetic in r²SCAN, unlike the real metal; the moments lower that metal by about 10 meV per Pd atom) and fcc Pt.", "Our list of phases has no other structure of this formula, so none was compared."], "values": {"formation_energy_eV_per_atom": -0.1, "energy_above_hull_meV_per_atom": 65, "cohesive_energy_eV_per_atom": 4.72, "band_gap_eV": 0.0, "states_at_fermi_level_per_eV_per_atom": 0.87, "unenhanced_sommerfeld_coefficient_mJ_per_K2_per_mol_of_atoms": 2.05, "density_g_per_cm3": 13.24, "volume_Å3_per_atom": 14.98, "magnetic_order": "none", "formation_energy_with_spin_orbit_eV_per_atom": -0.099, "band_gap_with_spin_orbit_eV": 0.0, "states_at_fermi_level_with_spin_orbit_per_eV_per_atom": 0.86, "dimensions_of_bonding": 3, "is_polar": false, "nearest_neighbours_Å": {"Mo–Pd": 2.7, "Pd–Pd": 2.73, "Pd–Pt": 2.73}, "neighbours": {"Mo": "6 Pd (2 at 2.70 and 4 at 2.74 Å), 2 Mo at 2.76 Å and 4 Pt at 2.77 Å [cuboctahedron]", "Pd1": "1 Mo at 2.70 Å, 9 Pd at 2.73 to 2.85 Å and 2 Pt at 2.76 Å [cuboctahedron]", "Pd2": "9 Pd at 2.73 to 2.82 Å, 1 Pt at 2.73 Å and 2 Mo at 2.74 Å [cuboctahedron]", "Pt": "6 Pd (2 at 2.73 and 4 at 2.76 Å), 2 Pt at 2.76 Å and 4 Mo at 2.77 Å [cuboctahedron]"}, "lowest_mixture_of_other_formulas": [{"formula": "MoPd8", "space_group": "I4/mmm", "share_of_atoms": 0.75, "formation_energy_eV_per_atom": -0.092, "structure_is_from": "Alexandria"}, {"formula": "MoPt2", "space_group": "Immm", "share_of_atoms": 0.25, "formation_energy_eV_per_atom": -0.387, "structure_is_from": "the Materials Project"}], "energy_above_that_mixture_meV_per_atom": 65}, "structure": {"cell": {"a": 4.816, "b": 2.758, "c": 6.767, "beta": 90.71}, "sites": [["Mo", "1a", 0, 0, 0], ["Pd", "2m", 0.3248, 0, 0.3287], ["Pd", "2n", 0.165, 0.5, 0.671], ["Pt", "1e", 0.5, 0.5, 0]], "relaxed_in": "r²SCAN", "before_relaxation": {"source": "a calculated one from the Alexandria database", "space_group": "P2/m", "cell": {"a": 4.868, "b": 2.774, "c": 6.833, "beta": 90.72}, "sites": [["Mo", "1a", 0, 0, 0], ["Pd", "2m", 0.3243, 0, 0.3282], ["Pd", "2n", 0.166, 0.5, 0.6709], ["Pt", "1e", 0.5, 0.5, 0]]}}, "notes_on_the_results": {"notes": ["No lower state came from starting with parallel or opposed spins."]}, "run_times": {"relaxation_and_ground_state": ["The learned potential PET-MAD, first guess at the structure, which DFT may not use (6 atoms): 13 s on 4 vCPUs (AMD EPYC).", "r²SCAN single point, 8 runs (6 atoms): from 10 s (96 k-points, spin-polarised) to 27 s (900 k-points) on 4 vCPUs (AMD EPYC), summing to 2.1 min.", "r²SCAN single point, 4 runs (12 atoms, spin-polarised, light settings): from 10 s (180 k-points) to 15 s (200 k-points) on 16 vCPUs (AMD EPYC), summing to 48 s.", "r²SCAN relaxation, 2 runs (6 atoms): 10 s (440 k-points, 5 steps) and 12 s (900 k-points, 3 steps) on 16 vCPUs (AMD EPYC).", "r²SCAN single point with band energies (6 atoms, 448 k-points, bands at 628 k-points): 10 s on 16 vCPUs (AMD EPYC).", "r²SCAN single point with density of states (6 atoms, 216 k-points, 1,728-point k-mesh for the density of states): 9 s on 16 vCPUs (AMD EPYC).", "r²SCAN+SOC single point with density of states (6 atoms, 216 k-points, 1,728-point k-mesh for the density of states): 32 s on 16 vCPUs (AMD EPYC).", "Together these used 42 vCPU-minutes."]}}